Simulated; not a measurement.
{"formula": "AgHgSeCl", "space_group": "Pbam", "property": "relaxed structure and formation energy", "method": {"name": "r²SCAN+rVV10", "program": "dft"}, "notes": ["The values with spin–orbit coupling rest on a further run, with no atom moved. All the others leave it out.", "The hull is built from a list of measured and predicted phases of these elements, in the same method. Most of those were relaxed by a learned potential and then loosely by DFT, which in a few left the potential's cell as it was.", "In our tests the cohesive energies of 22 transition metals missed by 0.4 eV per atom on average, and a compound carries its elements' errors in proportion.", "Our list of phases has no other structure of this formula, so none was compared.", "r²SCAN+rVV10 puts Cu's and Ag's filled d levels too high, so such a compound's gap is typically 0.6 to 1.1 eV too narrow, and can close."], "structure": {"cell": {"a": 6.806, "b": 13.072, "c": 4.637}, "sites": [["Ag", "4g", 0.2189, 0.0336, 0], ["Hg", "4h", 0.1249, 0.7584, 0.5], ["Se", "4h", 0.1418, 0.111, 0.5], ["Cl", "4g", 0.1237, 0.3591, 0]], "relaxed_in": "r²SCAN+rVV10", "before_relaxation": {"source": "a calculated one, made by putting other elements into a structure from the Materials Project or the Crystallography Open Database and relaxing it with the learned potential PET-OMat", "space_group": "Pbam", "cell": {"a": 7.187, "b": 13.552, "c": 4.627}, "sites": [["Ag", "4g", 0.2081, 0.033, 0], ["Hg", "4h", 0.1208, 0.7597, 0.5], ["Se", "4h", 0.1475, 0.1181, 0.5], ["Cl", "4g", 0.1518, 0.3644, 0]]}}, "values": {"formation_energy_eV_per_atom": -0.474, "energy_above_hull_meV_per_atom": 14, "cohesive_energy_eV_per_atom": 2.45, "band_gap_eV": 1.19, "gap_is_direct": true, "least_direct_gap_eV": 1.19, "density_g_per_cm3": 6.81, "volume_Å3_per_atom": 25.79, "magnetic_order": "none", "formation_energy_with_spin_orbit_eV_per_atom": -0.471, "band_gap_with_spin_orbit_eV": 1.2, "least_direct_gap_with_spin_orbit_eV": 1.2, "dimensions_of_bonding": 3, "is_polar": false, "nearest_neighbours_Å": {"Hg–Se": 2.49, "Ag–Cl": 2.52}, "neighbours": {"Ag": "2 Cl at 2.52 and 3.09 Å, 2 Se at 2.58 Å and 1 Ag at 3.11 Å [AgCl₂Se₂, with angles of 90, 92, 116 and 128°]", "Hg": "2 Se at 2.49 and 2.50 Å (173° apart) and 4 Cl (2 at 3.17 and 2 at 3.26 Å)", "Se": "2 Hg at 2.49 and 2.50 Å and 2 Ag at 2.58 Å", "Cl": "2 Ag at 2.52 and 3.09 Å and 4 Hg (2 at 3.17 and 2 at 3.26 Å)"}, "shortest_distances_of_other_pairs_Å": {"Hg–Hg": 3.41, "Ag–Hg": 3.89}, "lowest_mixture_of_other_formulas": [{"formula": "Hg3Se2Cl2", "space_group": "I2_13", "share_of_atoms": 0.583, "formation_energy_eV_per_atom": -0.589, "structure_is_from": "the Materials Project"}, {"formula": "Ag5Se2Cl", "space_group": "Pnma", "share_of_atoms": 0.333, "formation_energy_eV_per_atom": -0.264, "structure_is_by_analogy": true}, {"formula": "AgCl", "space_group": "Fm-3m", "share_of_atoms": 0.083, "formation_energy_eV_per_atom": -0.673, "structure_is_from": "the Materials Project"}], "energy_above_that_mixture_meV_per_atom": 14}, "notes_on_the_results": {"notes": ["DFT reaches this structure both by itself and after a learned potential has taken the relaxation's first steps. No distortion of lower symmetry was looked for, except any that an order of spins or orbitals brings, so the crystal may be unstable against one.", "Through its 2 Se and 2 Cl, Ag shares edges with 1 Ag and 2 Hg, and corners with 2 Ag (Ag–Se–Ag 128°) and 8 Hg. Through its 2 Se and 4 Cl, Hg shares faces with 2 Hg, edges with 2 Ag and 2 Hg, and corners with 8 Ag and 4 Hg (Hg–Cl–Hg 127°).", "The formation energy is relative to fcc Ag, solid Hg, trigonal Se and Cl₂ molecules.", "No moments survive from a start with parallel spins.", "The band gap is direct, at Γ."], "on_the_method": {"known_error": "On compounds with a large volume per atom in our tests, it missed measured formation enthalpies by 0.06 eV per atom and volumes by 1.7% on average. Its competing phases and elements may have used any of our builds. Put on one zero, their energies agreed within 0.13 meV per atom in nine of ten, but about one magnetic run in fifty ended in another state."}}, "run_times": {"relaxation_and_ground_state": ["The learned potential PET-MAD, first guess at the structure, which DFT may not use (16 atoms): 17 s on 4 vCPUs (AMD EPYC).", "r²SCAN+rVV10 single point, 3 runs (16 atoms): from 18 s (18 k-points) to 50 s (24 k-points, spin-polarised) on 4 vCPUs (Intel Xeon), summing to 1.9 min.", "r²SCAN+rVV10 single point (16 atoms, 96 k-points): 31 s on 16 vCPUs (Intel Xeon).", "r²SCAN+rVV10 relaxation, 2 runs (16 atoms, 24 k-points, 6 steps): 14 s each on 16 vCPUs (Intel Xeon).", "r²SCAN+rVV10 single point with band energies (16 atoms, 24 k-points, bands at 48 k-points): 24 s on 16 vCPUs (Intel Xeon).", "r²SCAN+rVV10 single point with band energies (16 atoms, 24 k-points, bands at 4 k-points): 25 s on 4 vCPUs (Intel Xeon).", "r²SCAN+rVV10+SOC single point with band energies (16 atoms, 18 k-points, bands at 11 k-points): 23 s on 16 vCPUs (Intel Xeon).", "Together these used 39 vCPU-minutes."]}}